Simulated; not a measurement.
{"formula": "Mg3Au4Al", "space_group": "P4/mmm", "property": "Bader charges", "method": {"name": "r²SCAN, with Bader's analysis of the density", "program": "our DFT code", "known_error": "In our tests on over 100 crystals, our DFT code's and VASP's mean charges of an element differed by 0.01 e in the median, and by about 0.3 e at most, in perchlorates, where our DFT code's match a calculation with all the electrons."}, "notes": ["A Bader charge is not an oxidation state: in a salt it's usually smaller, and in an alloy it also counts how the atoms share the space.", "Our own script averages the atoms' charges, and gives any maximum of the density on a bond between two like atoms of a non-metal or metalloid to those atoms.", "Electrons between the atoms, as in an electride, count as an atom's unless the density has a maximum there.", "The values leave out spin–orbit coupling."], "values": {"mean_charges_e": {"Mg": 1.63, "Au": -1.63, "Al": 1.65}, "mean_basin_volumes_Å3": {"Mg": 5.6, "Au": 27.9, "Al": 8.3}}, "structure": {"cell": {"a": 4.542, "c": 6.623}, "sites": [["Mg", "1a", 0, 0, 0], ["Mg", "1b", 0, 0, 0.5], ["Mg", "1c", 0.5, 0.5, 0], ["Au", "4i", 0, 0.5, 0.2606], ["Al", "1d", 0.5, 0.5, 0.5]], "relaxed_in": "r²SCAN", "starting_structure": "a calculated one from the Alexandria database"}, "ground_state": {"method": "r²SCAN", "program": "our DFT code", "energy_above_hull_meV_per_atom": 17, "magnetic_order": "none"}, "run_times": {"this_property": ["Our DFT code, r²SCAN single point with Bader charges (8 atoms, 640 k-points): 25 s on 4 vCPUs (AMD EPYC)."]}}